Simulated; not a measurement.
{"formula": "CaFeO2", "space_group": "P-42_1m", "property": "surface energy and band edges", "of": {"face": "(1 0 1)", "termination": "O, with Fe at 0.48 Å beneath it as cut"}, "method": {"name": "r²SCAN+U (U = 2.5 eV on Fe) on a slab", "program": "dft", "known_error": "Magnets with a gap are untested, and on ten faces of other crystals ionisation energies were on average 0.8 eV too low in r²SCAN and 0.4 eV off in HSE06, and up to 1.7 and 1.1 too low. No slab in those tests had a U."}, "notes": ["The slab was started in the crystal's magnetic order, and no other was tried at the face.", "The moments are sizes, for each element's outermost atoms, however deep those lie. Each is within a sphere whose radius is about 0.4 of its atom's shortest bond, so a change in that bond at the face changes the value by that alone.", "The cut breaks 11.2 Ca–O (2.35 to 2.48 Å) and 5.6 Fe–O (2.00 Å) bonds per nm², for the two new faces together.", "The slab is bare and stoichiometric. A learned potential (PET-OMat) chose its cut and starting positions, from which r²SCAN+U relaxed it, with its middle held. A reconstruction may have been missed.", "The remaining notes are on the crystal's structure and ground state.", "In our tests on oxides, the gap in r²SCAN with a U missed measured ones by 0.5 eV on average, and was about as often too wide as too narrow.", "r²SCAN+U can choose the wrong magnetic order, or give one to a crystal that really has none."], "caution": "Some of these results are doubtful; see the notes after them.", "values": {"surface_energy_J_per_m2": 0.96, "ionisation_energy_eV": 4.8, "electron_affinity_eV": 2.52, "gap_at_face_eV": 2.28, "tensile_surface_stress_averaged_over_directions_N_per_m": -0.8, "outer_atoms_move_out_from_slab_middle_A": {"O": -0.29}, "moment_within_spheres_of_topmost_atoms_μB": {"Fe": 3.09}, "their_moment_within_spheres_in_the_crystal_μB": {"Fe": 3.35}}, "structure": {"cell": {"a": 5.507, "c": 3.379}, "sites": [["Ca", "2c", 0, 0.5, 0.4164], ["Fe", "2a", 0, 0, 0], ["O", "4e", 0.222, 0.722, 0.8883]], "relaxed_in": "r²SCAN+U (U = 2.5 eV on Fe)", "starting_structure": "a calculated one from the Materials Project", "slab": {"atoms": 96, "thickness_A": 17.3, "surface_cell": {"a": 5.51, "b": 12.92, "gamma": 90.0}}}, "ground_state": {"method": "r²SCAN+U", "program": "dft", "energy_above_hull_meV_per_atom": 35, "magnetic_order": "antiferromagnetic"}, "notes_on_the_results": {"notes": ["A calculation of the band edges in HSE06 failed.", "In the slab's middle, the orbitals that have a U started from the crystal's own filling. Near its faces they went on from a thinner slab's, which had started from that too. The free atoms were slightly shaken. Some or all of the outer Fe ions ended in another filling than the crystal's. The outer ions' other fillings weren't searched, and one may lie lower.", "The remaining notes are on the crystal's structure and ground state.", "The lowest calculated mixture of competing phases rests on the fitted energy of Fe, with which that metal's compounds are usually off by 0.1 eV for each of its atoms, and seldom by over 0.3. Alloys and other metal-rich compounds of Fe are left out in r²SCAN+U, and one of them might lower the mixture."]}, "run_times": {"this_property": ["The learned potential PET-OMat, first guess at the structure, which DFT may not use (16 atoms): 11 s on 4 vCPUs (Intel Xeon).", "The learned potential PET-OMat, screening and relaxations of candidate slabs, 4 runs: from 41 s (at most 96 atoms, 1 face) to 3.7 min (at most 96 atoms, 10 faces) on 16 vCPUs, summing to 7.7 min.", "r²SCAN+U relaxation in a fixed cell, 10 runs (spin-polarised): from 21 s (16 atoms, 63 k-points, 5 steps) to 4.8 min (64 atoms, 6 k-points, cell with vacuum, 11 steps) on 16 vCPUs, summing to 18 min.", "r²SCAN+U single point, 3 runs (16 atoms, spin-polarised): from 28 s (4×4×4 k-mesh) to 44 s (72 k-points) on 4 vCPUs (Intel Xeon), summing to 1.8 min.", "r²SCAN+U single point, 10 runs (spin-polarised, cell with vacuum): from 8 s (32 atoms, 9 k-points) to 2.8 min (80 atoms, 9 k-points) on 16 vCPUs, summing to 9.9 min.", "r²SCAN+U single point with band energies, 3 runs (spin-polarised, cell with vacuum): from 3.1 min (80 atoms, 9 k-points, bands at 20 k-points) to 6.2 min (96 atoms, 8 k-points, bands at 22 k-points) on 16 vCPUs, summing to 13 min.", "r²SCAN+U single point with band energies (16 atoms, 32 k-points, bands at 1 k-point, spin-polarised): 21 s on 4 vCPUs (Intel Xeon).", "HSE06 single point with band energies (16 atoms, 32 k-points, bands at 1 k-point, spin-polarised): 32 s on 16 vCPUs (AMD EPYC).", "HSE06 single point, unfinished (64 atoms, 3 k-points, spin-polarised, cell with vacuum): 6.7 h on 16 vCPUs (Intel Xeon).", "HSE06 single point, 2 runs (spin-polarised, cell with vacuum): 10 min (32 atoms, 9 k-points) and 43 min (48 atoms, 4 k-points) on 16 vCPUs (AMD EPYC).", "Together these used 134 vCPU-hours.", "These runs were for 4 cuts of its faces together."]}}